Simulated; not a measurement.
{"series": "The ions of Ge(iPr)X3, in the gas", "what_changes": "the ligand X", "about": "These values are gathered from the members' own records, and the series may have further members that aren't given here. A pair of members is compared in the methods that have both. The methods disagree on it if two put it in opposite orders, each by more than any stated margin, and it's otherwise too close to tell if one is within that margin. Signs are counted likewise. A percentage is null where the mean size is within the margin. Agreement between methods doesn't show that they're right.", "quantities": [{"quantity": "the vertical ionisation energy, in eV", "methods_and_checks": ["Single points in PySCF, in a triple-zeta basis with diffuse functions (quadruple zeta for CCSD(T)), on ωB97X-D3(BJ) structures, with a shared spin–orbit shift and, unless the value is vertical, zero-point energy. A member may never have been made. The check that follows covers only the members that are marked as within it. On 58 measured vertical ionisation energies of main-group molecules (all closed-shell, and mostly halides, hydrides and organics), ωB97M-V is off by a mean of 0.14 eV (1.3%), which passes the limit of 3% that was set beforehand, as do its trends."], "members": [{"member": "GeH3(iPr) (X = H)", "ωB97M-V": 10.02, "PBE0-D3(BJ)": 9.86, "r²SCAN-D4": 9.74, "B2GP-PLYP-D3(BJ)": 10.04, "CCSD(T)": 10.17}, {"member": "GeMe3(iPr) (X = Me)", "ωB97M-V": 9.24, "PBE0-D3(BJ)": 9.02, "r²SCAN-D4": 8.87, "B2GP-PLYP-D3(BJ)": 9.22, "CCSD(T)": 9.37}, {"member": "Ge(iPr)Cl3 (X = Cl)", "ωB97M-V": 10.65, "PBE0-D3(BJ)": 10.36, "r²SCAN-D4": 10.12, "B2GP-PLYP-D3(BJ)": 10.62, "CCSD(T)": 10.79}], "agreement": {"margin": 0.05, "all methods": {"on_each_member's_sign": {"agree": 3, "disagree": 0}, "on_each_pair's_order": {"agree": 3, "disagree": 0}}, "PBE0-D3(BJ) against ωB97M-V": {"on_each_member's_sign": {"agree": 3, "disagree": 0}, "on_each_pair's_order": {"agree": 3, "disagree": 0}, "mean_difference": -0.223, "mean_absolute_difference_as_percent_of_the_mean_size": 2.2, "mean_absolute_difference_in_changes_between_members_as_percent_of_their_mean_size": 9.2}, "r²SCAN-D4 against ωB97M-V": {"on_each_member's_sign": {"agree": 3, "disagree": 0}, "on_each_pair's_order": {"agree": 3, "disagree": 0}, "mean_difference": -0.393, "mean_absolute_difference_as_percent_of_the_mean_size": 3.9, "mean_absolute_difference_in_changes_between_members_as_percent_of_their_mean_size": 17.7}, "B2GP-PLYP-D3(BJ) against ωB97M-V": {"on_each_member's_sign": {"agree": 3, "disagree": 0}, "on_each_pair's_order": {"agree": 3, "disagree": 0}, "mean_difference": -0.01, "mean_absolute_difference_as_percent_of_the_mean_size": 0.2, "mean_absolute_difference_in_changes_between_members_as_percent_of_their_mean_size": 3.5}, "CCSD(T) against ωB97M-V": {"on_each_member's_sign": {"agree": 3, "disagree": 0}, "on_each_pair's_order": {"agree": 3, "disagree": 0}, "mean_difference": 0.14, "mean_absolute_difference_as_percent_of_the_mean_size": 1.4, "mean_absolute_difference_in_changes_between_members_as_percent_of_their_mean_size": 1.4}}}, {"quantity": "the adiabatic ionisation energy, in eV", "methods_and_checks": ["Single points in PySCF, in a triple-zeta basis with diffuse functions (quadruple zeta for CCSD(T)), on ωB97X-D3(BJ) structures, with a shared spin–orbit shift and, unless the value is vertical, zero-point energy. A member may never have been made. Each ion has the lowest form that any start reached. Other isomers weren't searched for, and may lie lower. The check that follows covers only the members that are marked as within it. On 34 measured adiabatic ionisation energies of main-group molecules (mostly small hydrides, halides and alkyls, and none of Ga, In, Sn or Zn), ωB97M-V is off by a mean of 0.16 eV (1.6%), which passes the limit of 3% that was set beforehand, as do its trends."], "members": [{"member": "GeH3(iPr) (X = H)", "ωB97M-V": 8.96, "PBE0-D3(BJ)": 8.84, "r²SCAN-D4": 8.75, "B2GP-PLYP-D3(BJ)": 8.97, "CCSD(T)": 9.14}, {"member": "GeMe3(iPr) (X = Me)", "ωB97M-V": 8.18, "PBE0-D3(BJ)": 8.02, "r²SCAN-D4": 7.91, "B2GP-PLYP-D3(BJ)": 8.19, "CCSD(T)": 8.36}, {"member": "Ge(iPr)Cl3 (X = Cl)", "ωB97M-V": 9.73, "PBE0-D3(BJ)": 9.56, "r²SCAN-D4": 9.42, "B2GP-PLYP-D3(BJ)": 9.75, "CCSD(T)": 9.9}], "agreement": {"margin": 0.05, "all methods": {"on_each_member's_sign": {"agree": 3, "disagree": 0}, "on_each_pair's_order": {"agree": 3, "disagree": 0}}, "PBE0-D3(BJ) against ωB97M-V": {"on_each_member's_sign": {"agree": 3, "disagree": 0}, "on_each_pair's_order": {"agree": 3, "disagree": 0}, "mean_difference": -0.15, "mean_absolute_difference_as_percent_of_the_mean_size": 1.7, "mean_absolute_difference_in_changes_between_members_as_percent_of_their_mean_size": 3.2}, "r²SCAN-D4 against ωB97M-V": {"on_each_member's_sign": {"agree": 3, "disagree": 0}, "on_each_pair's_order": {"agree": 3, "disagree": 0}, "mean_difference": -0.263, "mean_absolute_difference_as_percent_of_the_mean_size": 2.9, "mean_absolute_difference_in_changes_between_members_as_percent_of_their_mean_size": 6.5}, "B2GP-PLYP-D3(BJ) against ωB97M-V": {"on_each_member's_sign": {"agree": 3, "disagree": 0}, "on_each_pair's_order": {"agree": 3, "disagree": 0}, "mean_difference": 0.0133, "mean_absolute_difference_as_percent_of_the_mean_size": 0.1, "mean_absolute_difference_in_changes_between_members_as_percent_of_their_mean_size": 0.6}, "CCSD(T) against ωB97M-V": {"on_each_member's_sign": {"agree": 3, "disagree": 0}, "on_each_pair's_order": {"agree": 3, "disagree": 0}, "mean_difference": 0.177, "mean_absolute_difference_as_percent_of_the_mean_size": 2.0, "mean_absolute_difference_in_changes_between_members_as_percent_of_their_mean_size": 0.6}}}, {"quantity": "the peak of the total cross section for ionisation by electrons, in Å²", "methods_and_checks": ["The binary-encounter-Bethe (BEB) model, on PySCF's Hartree–Fock orbitals with its threshold moved to DFT's ionisation energy, or on G₀W₀'s levels from ωB97X-D3(BJ). Both have core potentials beyond Ne. On 13 measured peak cross sections of main-group molecules (etchants, CO2 and halides of Si, Ga, Ge and Sn), BEB on Hartree–Fock's levels is off by a mean of 1.54 Å² (20.6%), and it misses the limits that were set beforehand (20% in values, 50% in their differences, and 85% of those with the right sign). On those 13, BEB on G₀W₀'s levels is off by 22.7%, and misses the limits too. On 7 more (alcohols, oxides of nitrogen and C2H2), which are too few to judge, the two are off by 12.5% and 20.6%, or 16.1% and 19.5% with a rough value for SiMe4."], "members": [{"member": "GeH3(iPr) (X = H)", "BEB on Hartree–Fock's levels": 12.6, "BEB on G₀W₀'s levels": 13.7}, {"member": "GeMe3(iPr) (X = Me)", "BEB on Hartree–Fock's levels": 20.4, "BEB on G₀W₀'s levels": 22.7}, {"member": "Ge(iPr)Cl3 (X = Cl)", "BEB on Hartree–Fock's levels": 19.3, "BEB on G₀W₀'s levels": 21.8}], "agreement": {"BEB on G₀W₀'s levels against BEB on Hartree–Fock's levels": {"on_each_member's_sign": {"agree": 3, "disagree": 0}, "on_each_pair's_order": {"agree": 3, "disagree": 0}, "mean_difference": 1.97, "mean_absolute_difference_as_percent_of_the_mean_size": 11.3, "mean_absolute_difference_in_changes_between_members_as_percent_of_their_mean_size": 17.9}}}, {"quantity": "the mean static electronic polarisability, in Å³", "methods_and_checks": ["ωB97M-V without its VV10 term, in PySCF, with all electrons in x2c-TZVPPall and diffuse functions. The polarisability is the electronic part alone, from the dipole in small static fields. The check that follows covers only the members that are marked as within it. On 16 measured polarisabilities (of hydrides, halides, three metallocenes and OsO4), ωB97M-V is off by a mean of 0.31 Å³ (3.6%), which passes the limit of 6% that was set beforehand, as do its trends."], "members": [{"member": "GeH3(iPr) (X = H)", "ωB97M-V": 10.8}, {"member": "GeMe3(iPr) (X = Me)", "ωB97M-V": 15.9}, {"member": "Ge(iPr)Cl3 (X = Cl)", "ωB97M-V": 16.1}]}]}